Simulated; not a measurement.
{"formula": "SrGaNpO6", "space_group": "P-31c", "property": "electric field gradients and quadrupole couplings", "method": {"name": "r²SCAN", "program": "dft", "known_error": "In our tests on 74 crystals, 83 quadrupole couplings of various elements lay typically 10% from the measured ones, and within 25% four times in five, though small ones can be far off."}, "notes": ["The gradients are for atoms at rest. Vzz is the tensor's principal value of largest size. A coupling is the size of eQVzz/h, for the isotope's tabulated quadrupole moment Q (Stone, IAEA, INDC(NDS)-0833, 2021). The gradients are calculated with harder PAW data than usual, which can change the gradients at elements other than Np by about a tenth.", "Spin–orbit coupling is left out, which can move the gradients at and beside Np. In our tests it moved some heavy elements' by next to nothing, and Bi's in Bi₂Se₃ by over half.", "The remaining notes are on the crystal's structure and ground state.", "Where empty 5f levels set the gap, that in r²SCAN can be far narrower than a hybrid functional's, and we haven't tested it against measurement.", "With spin–orbit coupling a gap in r²SCAN is usually too narrow, so it needn't be nearer the real one than the gap without."], "caution": "Some of these results are doubtful; see the notes after them.", "structure": {"cell": {"a": 5.295, "c": 10.807}, "sites": [["Sr", "2b", 0, 0, 0], ["Ga", "2c", "1/3", "2/3", 0.25], ["Np", "2d", "2/3", "1/3", 0.25], ["O", "12i", 0.0037, 0.3722, 0.1481]], "relaxed_in": "r²SCAN", "starting_structure": "a calculated one from the Alexandria database"}, "values": {"sites": {"Sr": {"Vzz_1e21_V_per_m2": -4.09, "asymmetry": 0.0, "isotope": "87Sr", "quadrupole_coupling_size_MHz": 30.1, "highest_NQR_line_MHz": 5.02}, "Ga": {"Vzz_1e21_V_per_m2": 0.103, "asymmetry": 0.0, "isotope": "69Ga", "quadrupole_coupling_size_MHz": 0.427, "highest_NQR_line_MHz": 0.213}, "Np": {"Vzz_1e21_V_per_m2": 15.2, "asymmetry": 0.0, "Vzz_axis": "along c"}, "O": {"Vzz_1e21_V_per_m2": -2.91, "asymmetry": 0.88, "isotope": "17O", "quadrupole_coupling_size_MHz": 1.8, "highest_NQR_line_MHz": 0.486}}}, "ground_state": {"method": "r²SCAN", "program": "dft", "energy_above_hull_meV_per_atom": 146, "magnetic_order": "none"}, "notes_on_the_results": {"notes": ["Where the asymmetry is near 1, Vzz's sign and axis say little."]}, "run_times": {"this_property": ["r²SCAN single point with electric field gradients (18 atoms, 196 k-points, 800 eV cutoff): 73 s on 4 vCPUs (Intel Xeon)."]}}